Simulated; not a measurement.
{"formula": "Zn2SiO5", "space_group": "Imm2", "property": "elastic stiffness", "method": {"name": "r²SCAN, from the stresses under strains of about 1% with the atoms relaxed, at 0 K", "program": "dft", "known_error": "In our tests of r²SCAN on semiconductors and insulators without moments, the bulk modulus was typically 6% from the measured one (167 crystals), and the shear modulus 4%, mostly too high (57)."}, "notes": ["The constants are the independent ones, in Voigt's notation, with x along a and y in the plane of a and b.", "The first three moduli are a polycrystal's, as Hill's means of Reuss's and Voigt's bounds, and they give the sound speeds and the Debye temperature. The hydrostatic bulk modulus is a single crystal's, in the limit of zero pressure. The minimum conductivity is Cahill's estimate of what vibrations alone would carry in the same solid fully disordered, at high temperature, and isn't the crystal's.", "An elastically stable crystal can still have unstable vibrations.", "The remaining notes are on the crystal's structure and ground state.", "The gap in r²SCAN is typically 20 to 30% too narrow, by our tests."], "values": {"bulk_modulus_GPa": 102, "shear_modulus_GPa": 31.9, "young_modulus_GPa": 86.5, "poisson_ratio": 0.36, "elastically_stable": true, "elastic_constants_GPa": {"C11": 147, "C12": 97.8, "C13": 71.1, "C22": 190, "C23": 60.3, "C33": 137, "C44": 18.3, "C55": 37.4, "C66": 31.3}, "density_g_per_cm3": 3.65, "hydrostatic_bulk_modulus_GPa": 100, "bulk_modulus_bounds_GPa": [100, 104], "shear_modulus_bounds_GPa": [30.0, 33.7], "universal_anisotropy_index": 0.67, "bulk_over_shear_modulus": 3.2, "young_moduli_along_x_y_z_GPa": [83.0, 124, 101], "linear_compressibilities_along_x_y_z_per_TPa": [3.06, 2.17, 4.76], "longitudinal_sound_speed_km_per_s": 6.29, "transverse_sound_speed_km_per_s": 2.95, "mean_sound_speed_km_per_s": 3.32, "debye_temperature_K": 415, "minimum_lattice_thermal_conductivity_W_per_m_K": 1.2}, "structure": {"cell": {"a": 7.686, "b": 11.125, "c": 5.078}, "sites": [["Zn", "8e", 0.2222, 0.1541, 0], ["Si", "4d", 0, 0.1376, 0.488], ["O", "2a", 0, 0, 0.3782], ["O", "2b", 0, 0.5, 0.629], ["O", "4c", 0.3471, 0, 0.9613], ["O", "4d", 0, 0.1431, 0.8072], ["O", "8e", 0.1733, 0.1996, 0.3665]], "relaxed_in": "r²SCAN", "starting_structure": "a calculated one from the Alexandria database"}, "ground_state": {"method": "r²SCAN", "program": "dft", "energy_above_hull_meV_per_atom": 115, "magnetic_order": "none"}, "run_times": {"this_property": ["r²SCAN relaxation in a fixed cell for the elastic constants, 7 runs (16 atoms, 96 k-points): from 13 s (2 steps) to 3.2 min (6 steps) on 4 vCPUs, summing to 7.7 min."]}}